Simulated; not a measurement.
{"series": "Pairs of H in oxygen vacancies in amorphous In–Ga–Zn oxides with In:Zn = 2:1", "what_changes": "Ga's share of the cations, and the rate of cooling where the members' names differ in it", "about": "These values are gathered from the members' own records, and the series may have further members that aren't given here. A pair of members is compared in the methods that have both. The methods disagree on it if two put it in opposite orders, each by more than any stated margin, and it's otherwise too close to tell if one is within that margin. Signs are counted likewise. A percentage is null where the mean size is within the margin. Agreement between methods doesn't show that they're right.", "quantities": [{"quantity": "the share of sites that aren't at charge +2 with the Fermi level at the conduction edge, before any hop, in %", "methods_and_checks": ["Plane-wave PAW DFT, in periodic amorphous cells of about 72 metal atoms that a learned potential quenched and r²SCAN relaxed. r²SCAN found the structures, and the hybrids are single points there. DD-PBE0 has 1/ε∞ of exact exchange, and HISS is a double range-separated hybrid. \"HSE06, relaxed\" is no single point, but has each structure converged again in HSE06. At each charge DFT relaxed starting structures about the site, and for a full shell that stayed there a learned potential proposed more. The lowest form at the site was taken, which needn't be the lowest in the cell. Where hops were searched, it then settled, step by step, into any lower minimum that it reaches with its electrons kept, either over less than 0.2 eV or, if that minimum is no hop away, by a way no higher than its lowest hop. Values are for the settled form unless they say otherwise. At charge 0 only forms with both H on metals were searched, and others may lie lower. At +2, which was searched less widely, the pair is H₂, or one H on metal with a hydroxyl near it. A formation energy has the Fermi level at the conduction edge, counts O from ½O₂ and H from ½H₂ at rest, and has Kumagai and Oba's correction for a charge's images. A level (q/q′) is the Fermi level at which those charges tie. Levels are counted from the same method's conduction edge in the perfect cell, with its atoms at rest, so a negative one is in the gap and a positive one in the band. A site that traps nothing in r²SCAN counts as a donor in the hybrids too, in which no search was made. From each method's conduction edge, 29 levels lay on average 0.57 eV higher in r²SCAN than in the RPA with G₀W₀'s edge, and 0.40 higher in HSE06 (19 and 14% of G₀W₀'s gap). DD-PBE0's and HISS's differed from the RPA's by 2 and 5% of it (root mean squares), though their gaps are 17% wider. In a larger sample r²SCAN's offset from the RPA was about 60% greater in Ga₂O₃ than in In-rich films, and HSE06's 35% (from seven and eight levels), so both probably understate a fall in levels with Ga. Shallow forms may ionise in a larger cell, and are commonest in films with little Ga. We found no measured thermodynamic level or formation energy of this defect in an amorphous film, so those and their trends with composition are unchecked. HSE06's gap of amorphous InGaZnO₄ is 21% under measured ones, and DD-PBE0's and HISS's are 8 to 9% over."], "members": [{"member": "In:Ga:Zn = 2:0:1, cooled at 30 K/ps", "note": "Of 8 sites.", "r²SCAN": 0.0, "HSE06": 0.0, "DD-PBE0": 0.0, "HISS": 0.0}, {"member": "In:Ga:Zn = 2:1:1, cooled at 10 K/ps", "note": "Of 8 sites.", "r²SCAN": 0.0, "HSE06": 0.0, "DD-PBE0": 0.0, "HISS": 0.0}, {"member": "In:Ga:Zn = 2:3:1, cooled at 10 K/ps", "note": "Of 8 sites.", "r²SCAN": 0.0, "HSE06": 0.0, "DD-PBE0": 38.0, "HISS": 38.0}], "agreement": {"margin": 25.0, "all methods": {"on_each_member's_sign": {"agree": 0, "disagree": 0, "too_close_to_tell": 3}, "on_each_pair's_order": {"agree": 0, "disagree": 0, "too_close_to_tell": 3}}, "HSE06 against r²SCAN": {"on_each_member's_sign": {"agree": 0, "disagree": 0, "too_close_to_tell": 3}, "on_each_pair's_order": {"agree": 0, "disagree": 0, "too_close_to_tell": 3}, "mean_difference": 0.0, "mean_absolute_difference_as_percent_of_the_mean_size": null, "mean_absolute_difference_in_changes_between_members_as_percent_of_their_mean_size": null}, "DD-PBE0 against r²SCAN": {"on_each_member's_sign": {"agree": 0, "disagree": 0, "too_close_to_tell": 3}, "on_each_pair's_order": {"agree": 0, "disagree": 0, "too_close_to_tell": 3}, "mean_difference": 12.7, "mean_absolute_difference_as_percent_of_the_mean_size": null, "mean_absolute_difference_in_changes_between_members_as_percent_of_their_mean_size": null}, "HISS against r²SCAN": {"on_each_member's_sign": {"agree": 0, "disagree": 0, "too_close_to_tell": 3}, "on_each_pair's_order": {"agree": 0, "disagree": 0, "too_close_to_tell": 3}, "mean_difference": 12.7, "mean_absolute_difference_as_percent_of_the_mean_size": null, "mean_absolute_difference_in_changes_between_members_as_percent_of_their_mean_size": null}}}, {"quantity": "the mean over sites of the level (+2/0) from the conduction edge, in eV", "methods_and_checks": ["Plane-wave PAW DFT, in periodic amorphous cells of about 72 metal atoms that a learned potential quenched and r²SCAN relaxed. r²SCAN found the structures, and the hybrids are single points there. DD-PBE0 has 1/ε∞ of exact exchange, and HISS is a double range-separated hybrid. \"HSE06, relaxed\" is no single point, but has each structure converged again in HSE06. At each charge DFT relaxed starting structures about the site, and for a full shell that stayed there a learned potential proposed more. The lowest form at the site was taken, which needn't be the lowest in the cell. Where hops were searched, it then settled, step by step, into any lower minimum that it reaches with its electrons kept, either over less than 0.2 eV or, if that minimum is no hop away, by a way no higher than its lowest hop. Values are for the settled form unless they say otherwise. At charge 0 only forms with both H on metals were searched, and others may lie lower. At +2, which was searched less widely, the pair is H₂, or one H on metal with a hydroxyl near it. A formation energy has the Fermi level at the conduction edge, counts O from ½O₂ and H from ½H₂ at rest, and has Kumagai and Oba's correction for a charge's images. A level (q/q′) is the Fermi level at which those charges tie. Levels are counted from the same method's conduction edge in the perfect cell, with its atoms at rest, so a negative one is in the gap and a positive one in the band. A site that has no such form, as one that traps nothing, has no value. Two sites of a cell that give the same values, as where they lead to one form, count once. The methods share their sites, so they can agree on a difference that is only the sites' scatter, and the margin is only about one standard error of a difference. From each method's conduction edge, 29 levels lay on average 0.57 eV higher in r²SCAN than in the RPA with G₀W₀'s edge, and 0.40 higher in HSE06 (19 and 14% of G₀W₀'s gap). DD-PBE0's and HISS's differed from the RPA's by 2 and 5% of it (root mean squares), though their gaps are 17% wider. In a larger sample r²SCAN's offset from the RPA was about 60% greater in Ga₂O₃ than in In-rich films, and HSE06's 35% (from seven and eight levels), so both probably understate a fall in levels with Ga. Shallow forms may ionise in a larger cell, and are commonest in films with little Ga. We found no measured thermodynamic level or formation energy of this defect in an amorphous film, so those and their trends with composition are unchecked. HSE06's gap of amorphous InGaZnO₄ is 21% under measured ones, and DD-PBE0's and HISS's are 8 to 9% over."], "members": [{"member": "In:Ga:Zn = 2:0:1, cooled at 30 K/ps", "note": "Over 7 of 8 sites, with a standard error of about 0.04.", "r²SCAN": 1.18, "HSE06": 1.04, "DD-PBE0": 0.76, "HISS": 0.66, "HSE06, relaxed": 1.01}, {"member": "In:Ga:Zn = 2:1:1, cooled at 10 K/ps", "note": "Over 8 of 8 sites, with a standard error of about 0.07.", "r²SCAN": 0.81, "HSE06": 0.65, "DD-PBE0": 0.27, "HISS": 0.26, "HSE06, relaxed": 0.61}, {"member": "In:Ga:Zn = 2:3:1, cooled at 10 K/ps", "note": "Over 8 of 8 sites, with a standard error of about 0.06.", "r²SCAN": 0.68, "HSE06": 0.5, "DD-PBE0": 0.07, "HISS": 0.11, "HSE06, relaxed": 0.46}], "agreement": {"margin": 0.1, "all methods": {"on_each_member's_sign": {"agree": 2, "disagree": 0, "too_close_to_tell": 1}, "on_each_pair's_order": {"agree": 3, "disagree": 0}}, "HSE06 against r²SCAN": {"on_each_member's_sign": {"agree": 3, "disagree": 0}, "on_each_pair's_order": {"agree": 3, "disagree": 0}, "mean_absolute_difference_as_percent_of_the_mean_size": 18.0, "mean_absolute_difference_in_changes_between_members_as_percent_of_their_mean_size": 8.0}, "DD-PBE0 against r²SCAN": {"on_each_member's_sign": {"agree": 2, "disagree": 0, "too_close_to_tell": 1}, "on_each_pair's_order": {"agree": 3, "disagree": 0}, "mean_difference": -0.523, "mean_absolute_difference_as_percent_of_the_mean_size": 58.8, "mean_absolute_difference_in_changes_between_members_as_percent_of_their_mean_size": 38.0}, "HISS against r²SCAN": {"on_each_member's_sign": {"agree": 3, "disagree": 0}, "on_each_pair's_order": {"agree": 3, "disagree": 0}, "mean_difference": -0.547, "mean_absolute_difference_as_percent_of_the_mean_size": 61.4, "mean_absolute_difference_in_changes_between_members_as_percent_of_their_mean_size": 10.0}, "HSE06, relaxed against r²SCAN": {"on_each_member's_sign": {"agree": 3, "disagree": 0}, "on_each_pair's_order": {"agree": 3, "disagree": 0}, "mean_difference": -0.197, "mean_absolute_difference_as_percent_of_the_mean_size": 22.1, "mean_absolute_difference_in_changes_between_members_as_percent_of_their_mean_size": 10.0}}}, {"quantity": "the mean over sites of the level (+2/0) from the conduction edge once each charge has made the most downhill of its lowest few hops, if any, in eV", "methods_and_checks": ["Plane-wave PAW DFT, in periodic amorphous cells of about 72 metal atoms that a learned potential quenched and r²SCAN relaxed. r²SCAN found the structures, and the hybrids are single points there. DD-PBE0 has 1/ε∞ of exact exchange, and HISS is a double range-separated hybrid. \"HSE06, relaxed\" is no single point, but has each structure converged again in HSE06. At each charge DFT relaxed starting structures about the site, and for a full shell that stayed there a learned potential proposed more. The lowest form at the site was taken, which needn't be the lowest in the cell. Where hops were searched, it then settled, step by step, into any lower minimum that it reaches with its electrons kept, either over less than 0.2 eV or, if that minimum is no hop away, by a way no higher than its lowest hop. Values are for the settled form unless they say otherwise. At charge 0 only forms with both H on metals were searched, and others may lie lower. At +2, which was searched less widely, the pair is H₂, or one H on metal with a hydroxyl near it. A formation energy has the Fermi level at the conduction edge, counts O from ½O₂ and H from ½H₂ at rest, and has Kumagai and Oba's correction for a charge's images. A level (q/q′) is the Fermi level at which those charges tie. Levels are counted from the same method's conduction edge in the perfect cell, with its atoms at rest, so a negative one is in the gap and a positive one in the band. A site that has no such form, as one that traps nothing, has no value. Two sites of a cell that give the same values, as where they lead to one form, count once. The methods share their sites, so they can agree on a difference that is only the sites' scatter, and the margin is only about one standard error of a difference. From each method's conduction edge, 29 levels lay on average 0.57 eV higher in r²SCAN than in the RPA with G₀W₀'s edge, and 0.40 higher in HSE06 (19 and 14% of G₀W₀'s gap). DD-PBE0's and HISS's differed from the RPA's by 2 and 5% of it (root mean squares), though their gaps are 17% wider. In a larger sample r²SCAN's offset from the RPA was about 60% greater in Ga₂O₃ than in In-rich films, and HSE06's 35% (from seven and eight levels), so both probably understate a fall in levels with Ga. Shallow forms may ionise in a larger cell, and are commonest in films with little Ga. We found no measured thermodynamic level or formation energy of this defect in an amorphous film, so those and their trends with composition are unchecked. HSE06's gap of amorphous InGaZnO₄ is 21% under measured ones, and DD-PBE0's and HISS's are 8 to 9% over."], "members": [{"member": "In:Ga:Zn = 2:0:1, cooled at 30 K/ps", "note": "Over 7 of 8 sites, with a standard error of about 0.06.", "r²SCAN": 1.13, "HSE06": 0.99, "DD-PBE0": 0.7, "HISS": 0.62, "HSE06, relaxed": 0.95}, {"member": "In:Ga:Zn = 2:1:1, cooled at 10 K/ps", "note": "Over 8 of 8 sites, with a standard error of about 0.09.", "r²SCAN": 0.75, "HSE06": 0.58, "DD-PBE0": 0.22, "HISS": 0.24, "HSE06, relaxed": 0.54}, {"member": "In:Ga:Zn = 2:3:1, cooled at 10 K/ps", "note": "Over 8 of 8 sites, with a standard error of about 0.07.", "r²SCAN": 0.65, "HSE06": 0.47, "DD-PBE0": 0.05, "HISS": 0.1, "HSE06, relaxed": 0.43}], "agreement": {"margin": 0.13, "all methods": {"on_each_member's_sign": {"agree": 2, "disagree": 0, "too_close_to_tell": 1}, "on_each_pair's_order": {"agree": 2, "disagree": 0, "too_close_to_tell": 1}}, "HSE06 against r²SCAN": {"on_each_member's_sign": {"agree": 3, "disagree": 0}, "on_each_pair's_order": {"agree": 2, "disagree": 0, "too_close_to_tell": 1}, "mean_difference": -0.163, "mean_absolute_difference_as_percent_of_the_mean_size": 19.4, "mean_absolute_difference_in_changes_between_members_as_percent_of_their_mean_size": 8.3}, "DD-PBE0 against r²SCAN": {"on_each_member's_sign": {"agree": 2, "disagree": 0, "too_close_to_tell": 1}, "on_each_pair's_order": {"agree": 2, "disagree": 0, "too_close_to_tell": 1}, "mean_difference": -0.52, "mean_absolute_difference_as_percent_of_the_mean_size": 61.7, "mean_absolute_difference_in_changes_between_members_as_percent_of_their_mean_size": 35.4}, "HISS against r²SCAN": {"on_each_member's_sign": {"agree": 2, "disagree": 0, "too_close_to_tell": 1}, "on_each_pair's_order": {"agree": 2, "disagree": 0, "too_close_to_tell": 1}, "mean_difference": -0.523, "mean_absolute_difference_as_percent_of_the_mean_size": 62.1, "mean_absolute_difference_in_changes_between_members_as_percent_of_their_mean_size": 8.3}, "HSE06, relaxed against r²SCAN": {"on_each_member's_sign": {"agree": 3, "disagree": 0}, "on_each_pair's_order": {"agree": 2, "disagree": 0, "too_close_to_tell": 1}, "mean_difference": -0.203, "mean_absolute_difference_as_percent_of_the_mean_size": 24.1, "mean_absolute_difference_in_changes_between_members_as_percent_of_their_mean_size": 8.3}}}, {"quantity": "the mean over sites of the formation energy at charge +2, in eV", "methods_and_checks": ["Plane-wave PAW DFT, in periodic amorphous cells of about 72 metal atoms that a learned potential quenched and r²SCAN relaxed. r²SCAN found the structures, and the hybrids are single points there. DD-PBE0 has 1/ε∞ of exact exchange, and HISS is a double range-separated hybrid. \"HSE06, relaxed\" is no single point, but has each structure converged again in HSE06. At each charge DFT relaxed starting structures about the site, and for a full shell that stayed there a learned potential proposed more. The lowest form at the site was taken, which needn't be the lowest in the cell. Where hops were searched, it then settled, step by step, into any lower minimum that it reaches with its electrons kept, either over less than 0.2 eV or, if that minimum is no hop away, by a way no higher than its lowest hop. Values are for the settled form unless they say otherwise. At charge 0 only forms with both H on metals were searched, and others may lie lower. At +2, which was searched less widely, the pair is H₂, or one H on metal with a hydroxyl near it. A formation energy has the Fermi level at the conduction edge, counts O from ½O₂ and H from ½H₂ at rest, and has Kumagai and Oba's correction for a charge's images. A level (q/q′) is the Fermi level at which those charges tie. Levels are counted from the same method's conduction edge in the perfect cell, with its atoms at rest, so a negative one is in the gap and a positive one in the band. A site that has no such form, as one that traps nothing, has no value. Two sites of a cell that give the same values, as where they lead to one form, count once. The methods share their sites, so they can agree on a difference that is only the sites' scatter, and the margin is only about one standard error of a difference. From each method's conduction edge, 29 levels lay on average 0.57 eV higher in r²SCAN than in the RPA with G₀W₀'s edge, and 0.40 higher in HSE06 (19 and 14% of G₀W₀'s gap). DD-PBE0's and HISS's differed from the RPA's by 2 and 5% of it (root mean squares), though their gaps are 17% wider. In a larger sample r²SCAN's offset from the RPA was about 60% greater in Ga₂O₃ than in In-rich films, and HSE06's 35% (from seven and eight levels), so both probably understate a fall in levels with Ga. Shallow forms may ionise in a larger cell, and are commonest in films with little Ga. We found no measured thermodynamic level or formation energy of this defect in an amorphous film, so those and their trends with composition are unchecked. HSE06's gap of amorphous InGaZnO₄ is 21% under measured ones, and DD-PBE0's and HISS's are 8 to 9% over."], "members": [{"member": "In:Ga:Zn = 2:0:1, cooled at 30 K/ps", "note": "Over 8 of 8 sites, with a standard error of about 0.12.", "r²SCAN": 1.21, "HSE06": 1.3, "DD-PBE0": 1.88, "HISS": 2.21, "HSE06, relaxed": 1.39}, {"member": "In:Ga:Zn = 2:1:1, cooled at 10 K/ps", "note": "Over 8 of 8 sites, with a standard error of about 0.22.", "r²SCAN": 2.48, "HSE06": 2.67, "DD-PBE0": 3.41, "HISS": 3.65, "HSE06, relaxed": 2.74}, {"member": "In:Ga:Zn = 2:3:1, cooled at 10 K/ps", "note": "Over 8 of 8 sites, with a standard error of about 0.19.", "r²SCAN": 2.72, "HSE06": 2.98, "DD-PBE0": 3.85, "HISS": 3.95, "HSE06, relaxed": 3.06}], "agreement": {"margin": 0.3, "all methods": {"on_each_member's_sign": {"agree": 3, "disagree": 0}, "on_each_pair's_order": {"agree": 2, "disagree": 0, "too_close_to_tell": 1}}, "HSE06 against r²SCAN": {"on_each_member's_sign": {"agree": 3, "disagree": 0}, "on_each_pair's_order": {"agree": 2, "disagree": 0, "too_close_to_tell": 1}, "mean_difference": 0.18, "mean_absolute_difference_as_percent_of_the_mean_size": 8.4, "mean_absolute_difference_in_changes_between_members_as_percent_of_their_mean_size": 11.3}, "DD-PBE0 against r²SCAN": {"on_each_member's_sign": {"agree": 3, "disagree": 0}, "on_each_pair's_order": {"agree": 2, "disagree": 0, "too_close_to_tell": 1}, "mean_difference": 0.91, "mean_absolute_difference_as_percent_of_the_mean_size": 42.6, "mean_absolute_difference_in_changes_between_members_as_percent_of_their_mean_size": 30.5}, "HISS against r²SCAN": {"on_each_member's_sign": {"agree": 3, "disagree": 0}, "on_each_pair's_order": {"agree": 2, "disagree": 0, "too_close_to_tell": 1}, "mean_difference": 1.13, "mean_absolute_difference_as_percent_of_the_mean_size": 53.0, "mean_absolute_difference_in_changes_between_members_as_percent_of_their_mean_size": 15.2}, "HSE06, relaxed against r²SCAN": {"on_each_member's_sign": {"agree": 3, "disagree": 0}, "on_each_pair's_order": {"agree": 2, "disagree": 0, "too_close_to_tell": 1}, "mean_difference": 0.26, "mean_absolute_difference_as_percent_of_the_mean_size": 12.2, "mean_absolute_difference_in_changes_between_members_as_percent_of_their_mean_size": 10.6}}}, {"quantity": "the mean over sites of the formation energy at charge 0, in eV", "methods_and_checks": ["Plane-wave PAW DFT, in periodic amorphous cells of about 72 metal atoms that a learned potential quenched and r²SCAN relaxed. r²SCAN found the structures, and the hybrids are single points there. DD-PBE0 has 1/ε∞ of exact exchange, and HISS is a double range-separated hybrid. \"HSE06, relaxed\" is no single point, but has each structure converged again in HSE06. At each charge DFT relaxed starting structures about the site, and for a full shell that stayed there a learned potential proposed more. The lowest form at the site was taken, which needn't be the lowest in the cell. Where hops were searched, it then settled, step by step, into any lower minimum that it reaches with its electrons kept, either over less than 0.2 eV or, if that minimum is no hop away, by a way no higher than its lowest hop. Values are for the settled form unless they say otherwise. At charge 0 only forms with both H on metals were searched, and others may lie lower. At +2, which was searched less widely, the pair is H₂, or one H on metal with a hydroxyl near it. A formation energy has the Fermi level at the conduction edge, counts O from ½O₂ and H from ½H₂ at rest, and has Kumagai and Oba's correction for a charge's images. A level (q/q′) is the Fermi level at which those charges tie. Levels are counted from the same method's conduction edge in the perfect cell, with its atoms at rest, so a negative one is in the gap and a positive one in the band. A site that has no such form, as one that traps nothing, has no value. Two sites of a cell that give the same values, as where they lead to one form, count once. The methods share their sites, so they can agree on a difference that is only the sites' scatter, and the margin is only about one standard error of a difference. From each method's conduction edge, 29 levels lay on average 0.57 eV higher in r²SCAN than in the RPA with G₀W₀'s edge, and 0.40 higher in HSE06 (19 and 14% of G₀W₀'s gap). DD-PBE0's and HISS's differed from the RPA's by 2 and 5% of it (root mean squares), though their gaps are 17% wider. In a larger sample r²SCAN's offset from the RPA was about 60% greater in Ga₂O₃ than in In-rich films, and HSE06's 35% (from seven and eight levels), so both probably understate a fall in levels with Ga. Shallow forms may ionise in a larger cell, and are commonest in films with little Ga. We found no measured thermodynamic level or formation energy of this defect in an amorphous film, so those and their trends with composition are unchecked. HSE06's gap of amorphous InGaZnO₄ is 21% under measured ones, and DD-PBE0's and HISS's are 8 to 9% over."], "members": [{"member": "In:Ga:Zn = 2:0:1, cooled at 30 K/ps", "note": "Over 7 of 8 sites, with a standard error of about 0.12.", "r²SCAN": 3.58, "HSE06": 3.38, "DD-PBE0": 3.38, "HISS": 3.52, "HSE06, relaxed": 3.38}, {"member": "In:Ga:Zn = 2:1:1, cooled at 10 K/ps", "note": "Over 8 of 8 sites, with a standard error of about 0.14.", "r²SCAN": 4.1, "HSE06": 3.96, "DD-PBE0": 3.96, "HISS": 4.18, "HSE06, relaxed": 3.96}, {"member": "In:Ga:Zn = 2:3:1, cooled at 10 K/ps", "note": "Over 8 of 8 sites, with a standard error of about 0.15.", "r²SCAN": 4.08, "HSE06": 3.98, "DD-PBE0": 3.99, "HISS": 4.17, "HSE06, relaxed": 3.98}], "agreement": {"margin": 0.21, "all methods": {"on_each_member's_sign": {"agree": 3, "disagree": 0}, "on_each_pair's_order": {"agree": 2, "disagree": 0, "too_close_to_tell": 1}}, "HSE06 against r²SCAN": {"on_each_member's_sign": {"agree": 3, "disagree": 0}, "on_each_pair's_order": {"agree": 2, "disagree": 0, "too_close_to_tell": 1}, "mean_difference": -0.147, "mean_absolute_difference_as_percent_of_the_mean_size": 3.7, "mean_absolute_difference_in_changes_between_members_as_percent_of_their_mean_size": 19.2}, "DD-PBE0 against r²SCAN": {"on_each_member's_sign": {"agree": 3, "disagree": 0}, "on_each_pair's_order": {"agree": 2, "disagree": 0, "too_close_to_tell": 1}, "mean_difference": -0.143, "mean_absolute_difference_as_percent_of_the_mean_size": 3.7, "mean_absolute_difference_in_changes_between_members_as_percent_of_their_mean_size": 21.2}, "HISS against r²SCAN": {"on_each_member's_sign": {"agree": 3, "disagree": 0}, "on_each_pair's_order": {"agree": 2, "disagree": 0, "too_close_to_tell": 1}, "mean_difference": 0.0367, "mean_absolute_difference_as_percent_of_the_mean_size": 2.0, "mean_absolute_difference_in_changes_between_members_as_percent_of_their_mean_size": 28.8}, "HSE06, relaxed against r²SCAN": {"on_each_member's_sign": {"agree": 3, "disagree": 0}, "on_each_pair's_order": {"agree": 2, "disagree": 0, "too_close_to_tell": 1}, "mean_difference": -0.147, "mean_absolute_difference_as_percent_of_the_mean_size": 3.7, "mean_absolute_difference_in_changes_between_members_as_percent_of_their_mean_size": 19.2}}}, {"quantity": "the mean over sites of the energy of filling the same site's vacancy from H₂, from charge 0 to 0, for each H and with electrons at the conduction edge, in eV", "methods_and_checks": ["Plane-wave PAW DFT, in periodic amorphous cells of about 72 metal atoms that a learned potential quenched and r²SCAN relaxed. r²SCAN found the structures, and the hybrids are single points there. DD-PBE0 has 1/ε∞ of exact exchange, and HISS is a double range-separated hybrid. \"HSE06, relaxed\" is no single point, but has each structure converged again in HSE06. At each charge DFT relaxed starting structures about the site, and for a full shell that stayed there a learned potential proposed more. The lowest form at the site was taken, which needn't be the lowest in the cell. Where hops were searched, it then settled, step by step, into any lower minimum that it reaches with its electrons kept, either over less than 0.2 eV or, if that minimum is no hop away, by a way no higher than its lowest hop. Values are for the settled form unless they say otherwise. At charge 0 only forms with both H on metals were searched, and others may lie lower. At +2, which was searched less widely, the pair is H₂, or one H on metal with a hydroxyl near it. A formation energy has the Fermi level at the conduction edge, counts O from ½O₂ and H from ½H₂ at rest, and has Kumagai and Oba's correction for a charge's images. A level (q/q′) is the Fermi level at which those charges tie. Levels are counted from the same method's conduction edge in the perfect cell, with its atoms at rest, so a negative one is in the gap and a positive one in the band. A site that has no such form, as one that traps nothing, has no value. Two sites of a cell that give the same values, as where they lead to one form, count once. The methods share their sites, so they can agree on a difference that is only the sites' scatter, and the margin is only about one standard error of a difference. From each method's conduction edge, 29 levels lay on average 0.57 eV higher in r²SCAN than in the RPA with G₀W₀'s edge, and 0.40 higher in HSE06 (19 and 14% of G₀W₀'s gap). DD-PBE0's and HISS's differed from the RPA's by 2 and 5% of it (root mean squares), though their gaps are 17% wider. In a larger sample r²SCAN's offset from the RPA was about 60% greater in Ga₂O₃ than in In-rich films, and HSE06's 35% (from seven and eight levels), so both probably understate a fall in levels with Ga. Shallow forms may ionise in a larger cell, and are commonest in films with little Ga. We found no measured thermodynamic level or formation energy of this defect in an amorphous film, so those and their trends with composition are unchecked. HSE06's gap of amorphous InGaZnO₄ is 21% under measured ones, and DD-PBE0's and HISS's are 8 to 9% over."], "members": [{"member": "In:Ga:Zn = 2:0:1, cooled at 30 K/ps", "note": "Over 5 of 8 sites, with a standard error of about 0.08.", "HSE06": 0.2, "DD-PBE0": 0.19, "HISS": 0.07, "HSE06, relaxed": 0.2}, {"member": "In:Ga:Zn = 2:1:1, cooled at 10 K/ps", "note": "Over 7 of 8 sites, with a standard error of about 0.07.", "r²SCAN": 0.21, "HSE06": 0.24, "DD-PBE0": 0.22, "HISS": 0.12, "HSE06, relaxed": 0.24}, {"member": "In:Ga:Zn = 2:3:1, cooled at 10 K/ps", "note": "Over 7 of 8 sites, with a standard error of about 0.07.", "r²SCAN": 0.21, "HSE06": 0.27, "DD-PBE0": 0.24, "HISS": 0.15, "HSE06, relaxed": 0.26}]}, {"quantity": "the mean over sites of the energy of filling the same site's vacancy from H₂, from charge +2 to 0, for each H and with electrons at the conduction edge, in eV", "methods_and_checks": ["Plane-wave PAW DFT, in periodic amorphous cells of about 72 metal atoms that a learned potential quenched and r²SCAN relaxed. r²SCAN found the structures, and the hybrids are single points there. DD-PBE0 has 1/ε∞ of exact exchange, and HISS is a double range-separated hybrid. \"HSE06, relaxed\" is no single point, but has each structure converged again in HSE06. At each charge DFT relaxed starting structures about the site, and for a full shell that stayed there a learned potential proposed more. The lowest form at the site was taken, which needn't be the lowest in the cell. Where hops were searched, it then settled, step by step, into any lower minimum that it reaches with its electrons kept, either over less than 0.2 eV or, if that minimum is no hop away, by a way no higher than its lowest hop. Values are for the settled form unless they say otherwise. At charge 0 only forms with both H on metals were searched, and others may lie lower. At +2, which was searched less widely, the pair is H₂, or one H on metal with a hydroxyl near it. A formation energy has the Fermi level at the conduction edge, counts O from ½O₂ and H from ½H₂ at rest, and has Kumagai and Oba's correction for a charge's images. A level (q/q′) is the Fermi level at which those charges tie. Levels are counted from the same method's conduction edge in the perfect cell, with its atoms at rest, so a negative one is in the gap and a positive one in the band. A site that has no such form, as one that traps nothing, has no value. Two sites of a cell that give the same values, as where they lead to one form, count once. The methods share their sites, so they can agree on a difference that is only the sites' scatter, and the margin is only about one standard error of a difference. From each method's conduction edge, 29 levels lay on average 0.57 eV higher in r²SCAN than in the RPA with G₀W₀'s edge, and 0.40 higher in HSE06 (19 and 14% of G₀W₀'s gap). DD-PBE0's and HISS's differed from the RPA's by 2 and 5% of it (root mean squares), though their gaps are 17% wider. In a larger sample r²SCAN's offset from the RPA was about 60% greater in Ga₂O₃ than in In-rich films, and HSE06's 35% (from seven and eight levels), so both probably understate a fall in levels with Ga. Shallow forms may ionise in a larger cell, and are commonest in films with little Ga. We found no measured thermodynamic level or formation energy of this defect in an amorphous film, so those and their trends with composition are unchecked. HSE06's gap of amorphous InGaZnO₄ is 21% under measured ones, and DD-PBE0's and HISS's are 8 to 9% over."], "members": [{"member": "In:Ga:Zn = 2:0:1, cooled at 30 K/ps", "note": "Over 8 of 8 sites, with a standard error of about 0.20.", "r²SCAN": 0.84, "HSE06": 0.69, "DD-PBE0": 0.4, "HISS": 0.25}, {"member": "In:Ga:Zn = 2:1:1, cooled at 10 K/ps", "note": "Over 7 of 8 sites, with a standard error of about 0.10.", "r²SCAN": 0.36, "HSE06": 0.17, "DD-PBE0": -0.22, "HISS": -0.32, "HSE06, relaxed": 0.13}, {"member": "In:Ga:Zn = 2:3:1, cooled at 10 K/ps", "note": "Over 7 of 8 sites, with a standard error of about 0.16.", "r²SCAN": 0.25, "HSE06": 0.09, "DD-PBE0": -0.36, "HISS": -0.34, "HSE06, relaxed": 0.05}], "agreement": {"margin": 0.28, "all methods": {"on_each_member's_sign": {"agree": 0, "disagree": 1, "too_close_to_tell": 2}, "on_each_pair's_order": {"agree": 2, "disagree": 0, "too_close_to_tell": 1}}, "HSE06 against r²SCAN": {"on_each_member's_sign": {"agree": 1, "disagree": 0, "too_close_to_tell": 2}, "on_each_pair's_order": {"agree": 2, "disagree": 0, "too_close_to_tell": 1}, "mean_difference": -0.167, "mean_absolute_difference_as_percent_of_the_mean_size": 34.5, "mean_absolute_difference_in_changes_between_members_as_percent_of_their_mean_size": 6.8}, "DD-PBE0 against r²SCAN": {"on_each_member's_sign": {"agree": 1, "disagree": 0, "too_close_to_tell": 2}, "on_each_pair's_order": {"agree": 2, "disagree": 0, "too_close_to_tell": 1}, "mean_difference": -0.543, "mean_absolute_difference_as_percent_of_the_mean_size": 112.4, "mean_absolute_difference_in_changes_between_members_as_percent_of_their_mean_size": 28.8}, "HISS against r²SCAN": {"on_each_member's_sign": {"agree": 0, "disagree": 1, "too_close_to_tell": 2}, "on_each_pair's_order": {"agree": 2, "disagree": 0, "too_close_to_tell": 1}, "mean_difference": -0.62, "mean_absolute_difference_as_percent_of_the_mean_size": 128.3, "mean_absolute_difference_in_changes_between_members_as_percent_of_their_mean_size": 15.3}, "HSE06, relaxed against r²SCAN": {"on_each_member's_sign": {"agree": 0, "disagree": 0, "too_close_to_tell": 2}, "on_each_pair's_order": {"agree": 0, "disagree": 0, "too_close_to_tell": 1}, "mean_difference": -0.215, "mean_absolute_difference_as_percent_of_the_mean_size": 70.5, "mean_absolute_difference_in_changes_between_members_as_percent_of_their_mean_size": null}}}, {"quantity": "the mean over sites of the barrier of the lowest hop found at charge 0 (H moves among the metals), in eV", "methods_and_checks": ["Plane-wave PAW DFT, in periodic amorphous cells of about 72 metal atoms that a learned potential quenched and r²SCAN relaxed. r²SCAN found the structures, and the hybrids are single points there. DD-PBE0 has 1/ε∞ of exact exchange, and HISS is a double range-separated hybrid. \"HSE06, relaxed\" is no single point, but has each structure converged again in HSE06. At each charge DFT relaxed starting structures about the site, and for a full shell that stayed there a learned potential proposed more. The lowest form at the site was taken, which needn't be the lowest in the cell. Where hops were searched, it then settled, step by step, into any lower minimum that it reaches with its electrons kept, either over less than 0.2 eV or, if that minimum is no hop away, by a way no higher than its lowest hop. Values are for the settled form unless they say otherwise. At charge 0 only forms with both H on metals were searched, and others may lie lower. At +2, which was searched less widely, the pair is H₂, or one H on metal with a hydroxyl near it. A hop moves an O or H by over 1.5 Å to another site, or changes what an H is bonded to. It keeps any trapped electrons at every minimum and saddle on its way, and in r²SCAN has a barrier back of at least 0.15 eV. Its barrier is r²SCAN's highest saddle over the start, with no zero-point energy or correction for images. Where it has several, those within 0.1 eV of that one were tested too, and some lower ones, as where its prefactor is large. Its rate adds the waiting time over any of them that lengthens the wait by a quarter or more in some method. An untested one may still be the slowest. A rate is along that one way, and counts no time in any minimum but the start. A hop's end may fall further. A single hop may be undone, so these aren't the activation energies of diffusion. A hop is a site's lowest of its sort in r²SCAN, even where the defect would sooner ionise. A site has no value where none of that sort was converged, and may have none where its search suggests a lower one, so those that have one needn't be typical. Nor has it one in a method in which the hop is shallow, with a filled level at its start or a counted saddle over the conduction edge or within 0.3 eV of it. Two sites of a cell that give the same values, as where they lead to one form, count once. The methods share their sites, so they can agree on a difference that is only the sites' scatter, and the margin is only about one standard error of a difference. Against the RPA at the same structures, 36 barriers of defects with H were on average 12% lower in r²SCAN, and 7 to 8% in HSE06 and DD-PBE0, while HISS's scattered by 12%. For 24 of bare vacancies, the root mean square difference was 5% in HSE06 and DD-PBE0, 10% in r²SCAN and 14% in HISS. Converged again in cells eight times as large, in r²SCAN at the lower cutoff, 61 barriers moved by 0.10 eV (root mean square; 12% of their mean), and most where the defect rearranges the film widely. Nine more had saddles whose filled level lay over r²SCAN's conduction edge or within 0.3 eV of it, and at least four of those ionised. Even with their electrons kept at the defect, the nine fell by 25% on average (17% in HSE06 at those structures), and two by over 75%. We found no measured barrier or rate that is known to be this defect's, so these values are unchecked. Models of films' anneals and transistors' drift that were built on like calculations have missed their tests against measurements."], "members": [{"member": "In:Ga:Zn = 2:0:1, cooled at 30 K/ps", "note": "Over 7 of 8 sites, with a standard error of about 0.17. In r²SCAN the defect would probably ionise first at 2 of them.", "r²SCAN": 0.84, "HSE06": 0.91, "DD-PBE0": 0.91, "HISS": 1.01, "HSE06, relaxed": 0.91}, {"member": "In:Ga:Zn = 2:1:1, cooled at 10 K/ps", "note": "Over 8 of 8 sites, with a standard error of about 0.09.", "r²SCAN": 0.53, "HSE06": 0.54, "DD-PBE0": 0.54, "HISS": 0.58, "HSE06, relaxed": 0.53}, {"member": "In:Ga:Zn = 2:3:1, cooled at 10 K/ps", "note": "Over 7 of 8 sites, with a standard error of about 0.20. In r²SCAN the defect would probably ionise first at 1 of them.", "r²SCAN": 0.98, "HSE06": 1.02, "DD-PBE0": 1.05, "HISS": 1.16, "HSE06, relaxed": 1.03}], "agreement": {"margin": 0.28, "all methods": {"on_each_member's_sign": {"agree": 3, "disagree": 0}, "on_each_pair's_order": {"agree": 2, "disagree": 0, "too_close_to_tell": 1}}, "HSE06 against r²SCAN": {"on_each_member's_sign": {"agree": 3, "disagree": 0}, "on_each_pair's_order": {"agree": 2, "disagree": 0, "too_close_to_tell": 1}, "mean_difference": 0.04, "mean_absolute_difference_as_percent_of_the_mean_size": 5.1, "mean_absolute_difference_in_changes_between_members_as_percent_of_their_mean_size": 13.3}, "DD-PBE0 against r²SCAN": {"on_each_member's_sign": {"agree": 3, "disagree": 0}, "on_each_pair's_order": {"agree": 2, "disagree": 0, "too_close_to_tell": 1}, "mean_difference": 0.05, "mean_absolute_difference_as_percent_of_the_mean_size": 6.4, "mean_absolute_difference_in_changes_between_members_as_percent_of_their_mean_size": 13.3}, "HISS against r²SCAN": {"on_each_member's_sign": {"agree": 3, "disagree": 0}, "on_each_pair's_order": {"agree": 2, "disagree": 0, "too_close_to_tell": 1}, "mean_difference": 0.133, "mean_absolute_difference_as_percent_of_the_mean_size": 17.0, "mean_absolute_difference_in_changes_between_members_as_percent_of_their_mean_size": 28.9}, "HSE06, relaxed against r²SCAN": {"on_each_member's_sign": {"agree": 3, "disagree": 0}, "on_each_pair's_order": {"agree": 2, "disagree": 0, "too_close_to_tell": 1}, "mean_difference": 0.04, "mean_absolute_difference_as_percent_of_the_mean_size": 5.1, "mean_absolute_difference_in_changes_between_members_as_percent_of_their_mean_size": 15.6}}}, {"quantity": "the mean over sites of log10 of the rate per second of the lowest hop found at charge 0 (H moves among the metals), at 400 °C", "methods_and_checks": ["Plane-wave PAW DFT, in periodic amorphous cells of about 72 metal atoms that a learned potential quenched and r²SCAN relaxed. r²SCAN found the structures, and the hybrids are single points there. DD-PBE0 has 1/ε∞ of exact exchange, and HISS is a double range-separated hybrid. \"HSE06, relaxed\" is no single point, but has each structure converged again in HSE06. At each charge DFT relaxed starting structures about the site, and for a full shell that stayed there a learned potential proposed more. The lowest form at the site was taken, which needn't be the lowest in the cell. Where hops were searched, it then settled, step by step, into any lower minimum that it reaches with its electrons kept, either over less than 0.2 eV or, if that minimum is no hop away, by a way no higher than its lowest hop. Values are for the settled form unless they say otherwise. At charge 0 only forms with both H on metals were searched, and others may lie lower. At +2, which was searched less widely, the pair is H₂, or one H on metal with a hydroxyl near it. A hop moves an O or H by over 1.5 Å to another site, or changes what an H is bonded to. It keeps any trapped electrons at every minimum and saddle on its way, and in r²SCAN has a barrier back of at least 0.15 eV. Its barrier is r²SCAN's highest saddle over the start, with no zero-point energy or correction for images. Where it has several, those within 0.1 eV of that one were tested too, and some lower ones, as where its prefactor is large. Its rate adds the waiting time over any of them that lengthens the wait by a quarter or more in some method. An untested one may still be the slowest. A rate is along that one way, and counts no time in any minimum but the start. A hop's end may fall further. A single hop may be undone, so these aren't the activation energies of diffusion. A hop is a site's lowest of its sort in r²SCAN, even where the defect would sooner ionise. A site has no value where none of that sort was converged, and may have none where its search suggests a lower one, so those that have one needn't be typical. Nor has it one in a method in which the hop is shallow, with a filled level at its start or a counted saddle over the conduction edge or within 0.3 eV of it. Rates are from harmonic transition-state theory with quantum modes and no thermal expansion, times Skodje and Truhlar's tunnelling factor for a parabolic barrier. A prefactor is one saddle's rate divided by exp(−barrier/kT), so it includes the zero-point energy, which the barrier leaves out. Every method's rate has r²SCAN's prefactor, in which any other mode within 15 cm⁻¹ of zero counts as 15. Two sites of a cell that give the same values, as where they lead to one form, count once. The methods share their sites, so they can agree on a difference that is only the sites' scatter, and the margin is only about one standard error of a difference. Against the RPA at the same structures, 36 barriers of defects with H were on average 12% lower in r²SCAN, and 7 to 8% in HSE06 and DD-PBE0, while HISS's scattered by 12%. For 24 of bare vacancies, the root mean square difference was 5% in HSE06 and DD-PBE0, 10% in r²SCAN and 14% in HISS. Converged again in cells eight times as large, in r²SCAN at the lower cutoff, 61 barriers moved by 0.10 eV (root mean square; 12% of their mean), and most where the defect rearranges the film widely. Nine more had saddles whose filled level lay over r²SCAN's conduction edge or within 0.3 eV of it, and at least four of those ionised. Even with their electrons kept at the defect, the nine fell by 25% on average (17% in HSE06 at those structures), and two by over 75%. We found no measured barrier or rate that is known to be this defect's, so these values are unchecked. Models of films' anneals and transistors' drift that were built on like calculations have missed their tests against measurements."], "members": [{"member": "In:Ga:Zn = 2:0:1, cooled at 30 K/ps", "note": "Over 7 of 8 sites, with a standard error of about 1.29. In r²SCAN the defect would probably ionise first at 2 of them.", "r²SCAN": 6.9, "HSE06": 6.4, "DD-PBE0": 6.4, "HISS": 5.7, "HSE06, relaxed": 6.4}, {"member": "In:Ga:Zn = 2:1:1, cooled at 10 K/ps", "note": "Over 8 of 8 sites, with a standard error of about 0.69.", "r²SCAN": 9.3, "HSE06": 9.2, "DD-PBE0": 9.2, "HISS": 8.9, "HSE06, relaxed": 9.3}, {"member": "In:Ga:Zn = 2:3:1, cooled at 10 K/ps", "note": "Over 7 of 8 sites, with a standard error of about 1.34. In r²SCAN the defect would probably ionise first at 1 of them. At 1 of the 8 sites the hop is too fast for the theory in some method, and the mean takes its formula's rate all the same, up to kT/h.", "r²SCAN": 5.8, "HSE06": 5.4, "DD-PBE0": 5.3, "HISS": 4.4, "HSE06, relaxed": 5.4}], "agreement": {"margin": 1.89, "all methods": {"on_each_member's_sign": {"agree": 3, "disagree": 0}, "on_each_pair's_order": {"agree": 2, "disagree": 0, "too_close_to_tell": 1}}, "HSE06 against r²SCAN": {"on_each_member's_sign": {"agree": 3, "disagree": 0}, "on_each_pair's_order": {"agree": 2, "disagree": 0, "too_close_to_tell": 1}, "mean_difference": -0.333, "mean_absolute_difference_as_percent_of_the_mean_size": 4.5, "mean_absolute_difference_in_changes_between_members_as_percent_of_their_mean_size": 11.4}, "DD-PBE0 against r²SCAN": {"on_each_member's_sign": {"agree": 3, "disagree": 0}, "on_each_pair's_order": {"agree": 2, "disagree": 0, "too_close_to_tell": 1}, "mean_difference": -0.367, "mean_absolute_difference_as_percent_of_the_mean_size": 5.0, "mean_absolute_difference_in_changes_between_members_as_percent_of_their_mean_size": 11.4}, "HISS against r²SCAN": {"on_each_member's_sign": {"agree": 3, "disagree": 0}, "on_each_pair's_order": {"agree": 2, "disagree": 0, "too_close_to_tell": 1}, "mean_difference": -1.0, "mean_absolute_difference_as_percent_of_the_mean_size": 13.6, "mean_absolute_difference_in_changes_between_members_as_percent_of_their_mean_size": 28.6}, "HSE06, relaxed against r²SCAN": {"on_each_member's_sign": {"agree": 3, "disagree": 0}, "on_each_pair's_order": {"agree": 2, "disagree": 0, "too_close_to_tell": 1}, "mean_difference": -0.3, "mean_absolute_difference_as_percent_of_the_mean_size": 4.1, "mean_absolute_difference_in_changes_between_members_as_percent_of_their_mean_size": 14.3}}}, {"quantity": "the mean over sites of the barrier of the lowest hop found at charge 0 (from two H on metals to one H on metal and a hydroxyl), in eV", "methods_and_checks": ["Plane-wave PAW DFT, in periodic amorphous cells of about 72 metal atoms that a learned potential quenched and r²SCAN relaxed. r²SCAN found the structures, and the hybrids are single points there. DD-PBE0 has 1/ε∞ of exact exchange, and HISS is a double range-separated hybrid. \"HSE06, relaxed\" is no single point, but has each structure converged again in HSE06. At each charge DFT relaxed starting structures about the site, and for a full shell that stayed there a learned potential proposed more. The lowest form at the site was taken, which needn't be the lowest in the cell. Where hops were searched, it then settled, step by step, into any lower minimum that it reaches with its electrons kept, either over less than 0.2 eV or, if that minimum is no hop away, by a way no higher than its lowest hop. Values are for the settled form unless they say otherwise. At charge 0 only forms with both H on metals were searched, and others may lie lower. At +2, which was searched less widely, the pair is H₂, or one H on metal with a hydroxyl near it. A hop moves an O or H by over 1.5 Å to another site, or changes what an H is bonded to. It keeps any trapped electrons at every minimum and saddle on its way, and in r²SCAN has a barrier back of at least 0.15 eV. Its barrier is r²SCAN's highest saddle over the start, with no zero-point energy or correction for images. Where it has several, those within 0.1 eV of that one were tested too, and some lower ones, as where its prefactor is large. Its rate adds the waiting time over any of them that lengthens the wait by a quarter or more in some method. An untested one may still be the slowest. A rate is along that one way, and counts no time in any minimum but the start. A hop's end may fall further. A single hop may be undone, so these aren't the activation energies of diffusion. A hop is a site's lowest of its sort in r²SCAN, even where the defect would sooner ionise. A site has no value where none of that sort was converged, and may have none where its search suggests a lower one, so those that have one needn't be typical. Nor has it one in a method in which the hop is shallow, with a filled level at its start or a counted saddle over the conduction edge or within 0.3 eV of it. Two sites of a cell that give the same values, as where they lead to one form, count once. The methods share their sites, so they can agree on a difference that is only the sites' scatter, and the margin is only about one standard error of a difference. Against the RPA at the same structures, 36 barriers of defects with H were on average 12% lower in r²SCAN, and 7 to 8% in HSE06 and DD-PBE0, while HISS's scattered by 12%. For 24 of bare vacancies, the root mean square difference was 5% in HSE06 and DD-PBE0, 10% in r²SCAN and 14% in HISS. Converged again in cells eight times as large, in r²SCAN at the lower cutoff, 61 barriers moved by 0.10 eV (root mean square; 12% of their mean), and most where the defect rearranges the film widely. Nine more had saddles whose filled level lay over r²SCAN's conduction edge or within 0.3 eV of it, and at least four of those ionised. Even with their electrons kept at the defect, the nine fell by 25% on average (17% in HSE06 at those structures), and two by over 75%. We found no measured barrier or rate that is known to be this defect's, so these values are unchecked. Models of films' anneals and transistors' drift that were built on like calculations have missed their tests against measurements."], "members": [{"member": "In:Ga:Zn = 2:1:1, cooled at 10 K/ps", "note": "Over 8 of 8 sites, with a standard error of about 0.17.", "r²SCAN": 0.93, "HSE06": 1.0, "DD-PBE0": 1.03, "HISS": 1.21, "HSE06, relaxed": 1.0}, {"member": "In:Ga:Zn = 2:3:1, cooled at 10 K/ps", "note": "Over 7 of 8 sites, with a standard error of about 0.24.", "r²SCAN": 1.39, "HSE06": 1.43, "DD-PBE0": 1.48, "HISS": 1.67, "HSE06, relaxed": 1.43}], "agreement": {"margin": 0.33, "all methods": {"on_each_member's_sign": {"agree": 2, "disagree": 0}, "on_each_pair's_order": {"agree": 1, "disagree": 0}}, "HSE06 against r²SCAN": {"on_each_member's_sign": {"agree": 2, "disagree": 0}, "on_each_pair's_order": {"agree": 1, "disagree": 0}, "mean_difference": 0.055, "mean_absolute_difference_as_percent_of_the_mean_size": 4.7, "mean_absolute_difference_in_changes_between_members_as_percent_of_their_mean_size": 6.5}, "DD-PBE0 against r²SCAN": {"on_each_member's_sign": {"agree": 2, "disagree": 0}, "on_each_pair's_order": {"agree": 1, "disagree": 0}, "mean_difference": 0.095, "mean_absolute_difference_as_percent_of_the_mean_size": 8.2, "mean_absolute_difference_in_changes_between_members_as_percent_of_their_mean_size": 2.2}, "HISS against r²SCAN": {"on_each_member's_sign": {"agree": 2, "disagree": 0}, "on_each_pair's_order": {"agree": 1, "disagree": 0}, "mean_difference": 0.28, "mean_absolute_difference_as_percent_of_the_mean_size": 24.1, "mean_absolute_difference_in_changes_between_members_as_percent_of_their_mean_size": 0.0}, "HSE06, relaxed against r²SCAN": {"on_each_member's_sign": {"agree": 2, "disagree": 0}, "on_each_pair's_order": {"agree": 1, "disagree": 0}, "mean_difference": 0.055, "mean_absolute_difference_as_percent_of_the_mean_size": 4.7, "mean_absolute_difference_in_changes_between_members_as_percent_of_their_mean_size": 6.5}}}, {"quantity": "the mean over sites of log10 of the rate per second of the lowest hop found at charge 0 (from two H on metals to one H on metal and a hydroxyl), at 400 °C", "methods_and_checks": ["Plane-wave PAW DFT, in periodic amorphous cells of about 72 metal atoms that a learned potential quenched and r²SCAN relaxed. r²SCAN found the structures, and the hybrids are single points there. DD-PBE0 has 1/ε∞ of exact exchange, and HISS is a double range-separated hybrid. \"HSE06, relaxed\" is no single point, but has each structure converged again in HSE06. At each charge DFT relaxed starting structures about the site, and for a full shell that stayed there a learned potential proposed more. The lowest form at the site was taken, which needn't be the lowest in the cell. Where hops were searched, it then settled, step by step, into any lower minimum that it reaches with its electrons kept, either over less than 0.2 eV or, if that minimum is no hop away, by a way no higher than its lowest hop. Values are for the settled form unless they say otherwise. At charge 0 only forms with both H on metals were searched, and others may lie lower. At +2, which was searched less widely, the pair is H₂, or one H on metal with a hydroxyl near it. A hop moves an O or H by over 1.5 Å to another site, or changes what an H is bonded to. It keeps any trapped electrons at every minimum and saddle on its way, and in r²SCAN has a barrier back of at least 0.15 eV. Its barrier is r²SCAN's highest saddle over the start, with no zero-point energy or correction for images. Where it has several, those within 0.1 eV of that one were tested too, and some lower ones, as where its prefactor is large. Its rate adds the waiting time over any of them that lengthens the wait by a quarter or more in some method. An untested one may still be the slowest. A rate is along that one way, and counts no time in any minimum but the start. A hop's end may fall further. A single hop may be undone, so these aren't the activation energies of diffusion. A hop is a site's lowest of its sort in r²SCAN, even where the defect would sooner ionise. A site has no value where none of that sort was converged, and may have none where its search suggests a lower one, so those that have one needn't be typical. Nor has it one in a method in which the hop is shallow, with a filled level at its start or a counted saddle over the conduction edge or within 0.3 eV of it. Rates are from harmonic transition-state theory with quantum modes and no thermal expansion, times Skodje and Truhlar's tunnelling factor for a parabolic barrier. A prefactor is one saddle's rate divided by exp(−barrier/kT), so it includes the zero-point energy, which the barrier leaves out. Every method's rate has r²SCAN's prefactor, in which any other mode within 15 cm⁻¹ of zero counts as 15. Two sites of a cell that give the same values, as where they lead to one form, count once. The methods share their sites, so they can agree on a difference that is only the sites' scatter, and the margin is only about one standard error of a difference. Against the RPA at the same structures, 36 barriers of defects with H were on average 12% lower in r²SCAN, and 7 to 8% in HSE06 and DD-PBE0, while HISS's scattered by 12%. For 24 of bare vacancies, the root mean square difference was 5% in HSE06 and DD-PBE0, 10% in r²SCAN and 14% in HISS. Converged again in cells eight times as large, in r²SCAN at the lower cutoff, 61 barriers moved by 0.10 eV (root mean square; 12% of their mean), and most where the defect rearranges the film widely. Nine more had saddles whose filled level lay over r²SCAN's conduction edge or within 0.3 eV of it, and at least four of those ionised. Even with their electrons kept at the defect, the nine fell by 25% on average (17% in HSE06 at those structures), and two by over 75%. We found no measured barrier or rate that is known to be this defect's, so these values are unchecked. Models of films' anneals and transistors' drift that were built on like calculations have missed their tests against measurements."], "members": [{"member": "In:Ga:Zn = 2:1:1, cooled at 10 K/ps", "note": "Over 8 of 8 sites, with a standard error of about 1.07.", "r²SCAN": 6.9, "HSE06": 6.4, "DD-PBE0": 6.2, "HISS": 4.9, "HSE06, relaxed": 6.4}, {"member": "In:Ga:Zn = 2:3:1, cooled at 10 K/ps", "note": "Over 6 of 8 sites, with a standard error of about 1.80.", "r²SCAN": 3.6, "HSE06": 3.2, "DD-PBE0": 2.8, "HISS": 1.5, "HSE06, relaxed": 3.3}], "agreement": {"margin": 2.55, "all methods": {"on_each_member's_sign": {"agree": 1, "disagree": 0, "too_close_to_tell": 1}, "on_each_pair's_order": {"agree": 1, "disagree": 0}}, "HSE06 against r²SCAN": {"on_each_member's_sign": {"agree": 2, "disagree": 0}, "on_each_pair's_order": {"agree": 1, "disagree": 0}, "mean_difference": -0.45, "mean_absolute_difference_as_percent_of_the_mean_size": 8.6, "mean_absolute_difference_in_changes_between_members_as_percent_of_their_mean_size": 3.0}, "DD-PBE0 against r²SCAN": {"on_each_member's_sign": {"agree": 2, "disagree": 0}, "on_each_pair's_order": {"agree": 1, "disagree": 0}, "mean_difference": -0.75, "mean_absolute_difference_as_percent_of_the_mean_size": 14.3, "mean_absolute_difference_in_changes_between_members_as_percent_of_their_mean_size": 3.0}, "HISS against r²SCAN": {"on_each_member's_sign": {"agree": 1, "disagree": 0, "too_close_to_tell": 1}, "on_each_pair's_order": {"agree": 1, "disagree": 0}, "mean_difference": -2.05, "mean_absolute_difference_as_percent_of_the_mean_size": 39.0, "mean_absolute_difference_in_changes_between_members_as_percent_of_their_mean_size": 3.0}, "HSE06, relaxed against r²SCAN": {"on_each_member's_sign": {"agree": 2, "disagree": 0}, "on_each_pair's_order": {"agree": 1, "disagree": 0}, "mean_difference": -0.4, "mean_absolute_difference_as_percent_of_the_mean_size": 7.6, "mean_absolute_difference_in_changes_between_members_as_percent_of_their_mean_size": 6.1}}}, {"quantity": "the mean over sites of the barrier of the lowest hop found at charge 0 (from two H on metals to H₂), in eV", "methods_and_checks": ["Plane-wave PAW DFT, in periodic amorphous cells of about 72 metal atoms that a learned potential quenched and r²SCAN relaxed. r²SCAN found the structures, and the hybrids are single points there. DD-PBE0 has 1/ε∞ of exact exchange, and HISS is a double range-separated hybrid. \"HSE06, relaxed\" is no single point, but has each structure converged again in HSE06. At each charge DFT relaxed starting structures about the site, and for a full shell that stayed there a learned potential proposed more. The lowest form at the site was taken, which needn't be the lowest in the cell. Where hops were searched, it then settled, step by step, into any lower minimum that it reaches with its electrons kept, either over less than 0.2 eV or, if that minimum is no hop away, by a way no higher than its lowest hop. Values are for the settled form unless they say otherwise. At charge 0 only forms with both H on metals were searched, and others may lie lower. At +2, which was searched less widely, the pair is H₂, or one H on metal with a hydroxyl near it. A hop moves an O or H by over 1.5 Å to another site, or changes what an H is bonded to. It keeps any trapped electrons at every minimum and saddle on its way, and in r²SCAN has a barrier back of at least 0.15 eV. Its barrier is r²SCAN's highest saddle over the start, with no zero-point energy or correction for images. Where it has several, those within 0.1 eV of that one were tested too, and some lower ones, as where its prefactor is large. Its rate adds the waiting time over any of them that lengthens the wait by a quarter or more in some method. An untested one may still be the slowest. A rate is along that one way, and counts no time in any minimum but the start. A hop's end may fall further. A single hop may be undone, so these aren't the activation energies of diffusion. A hop is a site's lowest of its sort in r²SCAN, even where the defect would sooner ionise. A site has no value where none of that sort was converged, and may have none where its search suggests a lower one, so those that have one needn't be typical. Nor has it one in a method in which the hop is shallow, with a filled level at its start or a counted saddle over the conduction edge or within 0.3 eV of it. Two sites of a cell that give the same values, as where they lead to one form, count once. The methods share their sites, so they can agree on a difference that is only the sites' scatter, and the margin is only about one standard error of a difference. Against the RPA at the same structures, 36 barriers of defects with H were on average 12% lower in r²SCAN, and 7 to 8% in HSE06 and DD-PBE0, while HISS's scattered by 12%. For 24 of bare vacancies, the root mean square difference was 5% in HSE06 and DD-PBE0, 10% in r²SCAN and 14% in HISS. Converged again in cells eight times as large, in r²SCAN at the lower cutoff, 61 barriers moved by 0.10 eV (root mean square; 12% of their mean), and most where the defect rearranges the film widely. Nine more had saddles whose filled level lay over r²SCAN's conduction edge or within 0.3 eV of it, and at least four of those ionised. Even with their electrons kept at the defect, the nine fell by 25% on average (17% in HSE06 at those structures), and two by over 75%. We found no measured barrier or rate that is known to be this defect's, so these values are unchecked. Models of films' anneals and transistors' drift that were built on like calculations have missed their tests against measurements."], "members": [{"member": "In:Ga:Zn = 2:1:1, cooled at 10 K/ps", "note": "Over 7 of 8 sites, with a standard error of about 0.09. In r²SCAN the hop is shallow at 3 of them, where a larger cell would probably lower its barrier.", "HSE06": 1.44, "DD-PBE0": 1.49, "HISS": 1.71, "HSE06, relaxed": 1.44}, {"member": "In:Ga:Zn = 2:3:1, cooled at 10 K/ps", "note": "Over 8 of 8 sites, with a standard error of about 0.08. In r²SCAN the defect would probably ionise first at 1 of them, and the hop is shallow at 2 of them, where a larger cell would probably lower its barrier.", "HSE06": 1.43, "DD-PBE0": 1.5, "HISS": 1.71, "HSE06, relaxed": 1.43}], "agreement": {"margin": 0.12, "all methods": {"on_each_member's_sign": {"agree": 2, "disagree": 0}, "on_each_pair's_order": {"agree": 0, "disagree": 0, "too_close_to_tell": 1}}, "DD-PBE0 against HSE06": {"on_each_member's_sign": {"agree": 2, "disagree": 0}, "on_each_pair's_order": {"agree": 0, "disagree": 0, "too_close_to_tell": 1}, "mean_difference": 0.06, "mean_absolute_difference_as_percent_of_the_mean_size": 4.2, "mean_absolute_difference_in_changes_between_members_as_percent_of_their_mean_size": null}, "HISS against HSE06": {"on_each_member's_sign": {"agree": 2, "disagree": 0}, "on_each_pair's_order": {"agree": 0, "disagree": 0, "too_close_to_tell": 1}, "mean_difference": 0.275, "mean_absolute_difference_as_percent_of_the_mean_size": 19.2, "mean_absolute_difference_in_changes_between_members_as_percent_of_their_mean_size": null}, "HSE06, relaxed against HSE06": {"on_each_member's_sign": {"agree": 2, "disagree": 0}, "on_each_pair's_order": {"agree": 0, "disagree": 0, "too_close_to_tell": 1}, "mean_difference": 0.0, "mean_absolute_difference_as_percent_of_the_mean_size": 0.0, "mean_absolute_difference_in_changes_between_members_as_percent_of_their_mean_size": null}}}, {"quantity": "the mean over sites of log10 of the rate per second of the lowest hop found at charge 0 (from two H on metals to H₂), at 400 °C", "methods_and_checks": ["Plane-wave PAW DFT, in periodic amorphous cells of about 72 metal atoms that a learned potential quenched and r²SCAN relaxed. r²SCAN found the structures, and the hybrids are single points there. DD-PBE0 has 1/ε∞ of exact exchange, and HISS is a double range-separated hybrid. \"HSE06, relaxed\" is no single point, but has each structure converged again in HSE06. At each charge DFT relaxed starting structures about the site, and for a full shell that stayed there a learned potential proposed more. The lowest form at the site was taken, which needn't be the lowest in the cell. Where hops were searched, it then settled, step by step, into any lower minimum that it reaches with its electrons kept, either over less than 0.2 eV or, if that minimum is no hop away, by a way no higher than its lowest hop. Values are for the settled form unless they say otherwise. At charge 0 only forms with both H on metals were searched, and others may lie lower. At +2, which was searched less widely, the pair is H₂, or one H on metal with a hydroxyl near it. A hop moves an O or H by over 1.5 Å to another site, or changes what an H is bonded to. It keeps any trapped electrons at every minimum and saddle on its way, and in r²SCAN has a barrier back of at least 0.15 eV. Its barrier is r²SCAN's highest saddle over the start, with no zero-point energy or correction for images. Where it has several, those within 0.1 eV of that one were tested too, and some lower ones, as where its prefactor is large. Its rate adds the waiting time over any of them that lengthens the wait by a quarter or more in some method. An untested one may still be the slowest. A rate is along that one way, and counts no time in any minimum but the start. A hop's end may fall further. A single hop may be undone, so these aren't the activation energies of diffusion. A hop is a site's lowest of its sort in r²SCAN, even where the defect would sooner ionise. A site has no value where none of that sort was converged, and may have none where its search suggests a lower one, so those that have one needn't be typical. Nor has it one in a method in which the hop is shallow, with a filled level at its start or a counted saddle over the conduction edge or within 0.3 eV of it. Rates are from harmonic transition-state theory with quantum modes and no thermal expansion, times Skodje and Truhlar's tunnelling factor for a parabolic barrier. A prefactor is one saddle's rate divided by exp(−barrier/kT), so it includes the zero-point energy, which the barrier leaves out. Every method's rate has r²SCAN's prefactor, in which any other mode within 15 cm⁻¹ of zero counts as 15. Two sites of a cell that give the same values, as where they lead to one form, count once. The methods share their sites, so they can agree on a difference that is only the sites' scatter, and the margin is only about one standard error of a difference. Against the RPA at the same structures, 36 barriers of defects with H were on average 12% lower in r²SCAN, and 7 to 8% in HSE06 and DD-PBE0, while HISS's scattered by 12%. For 24 of bare vacancies, the root mean square difference was 5% in HSE06 and DD-PBE0, 10% in r²SCAN and 14% in HISS. Converged again in cells eight times as large, in r²SCAN at the lower cutoff, 61 barriers moved by 0.10 eV (root mean square; 12% of their mean), and most where the defect rearranges the film widely. Nine more had saddles whose filled level lay over r²SCAN's conduction edge or within 0.3 eV of it, and at least four of those ionised. Even with their electrons kept at the defect, the nine fell by 25% on average (17% in HSE06 at those structures), and two by over 75%. We found no measured barrier or rate that is known to be this defect's, so these values are unchecked. Models of films' anneals and transistors' drift that were built on like calculations have missed their tests against measurements."], "members": [{"member": "In:Ga:Zn = 2:1:1, cooled at 10 K/ps", "note": "Over 7 of 8 sites, with a standard error of about 0.58. In r²SCAN the hop is shallow at 3 of them, where a larger cell would probably lower its barrier.", "HSE06": 3.6, "DD-PBE0": 3.2, "HISS": 1.6, "HSE06, relaxed": 3.6}, {"member": "In:Ga:Zn = 2:3:1, cooled at 10 K/ps", "note": "Over 8 of 8 sites, with a standard error of about 0.62. In r²SCAN the defect would probably ionise first at 1 of them, and the hop is shallow at 2 of them, where a larger cell would probably lower its barrier.", "HSE06": 3.4, "DD-PBE0": 2.9, "HISS": 1.4, "HSE06, relaxed": 3.4}], "agreement": {"margin": 0.88, "all methods": {"on_each_member's_sign": {"agree": 2, "disagree": 0}, "on_each_pair's_order": {"agree": 0, "disagree": 0, "too_close_to_tell": 1}}, "DD-PBE0 against HSE06": {"on_each_member's_sign": {"agree": 2, "disagree": 0}, "on_each_pair's_order": {"agree": 0, "disagree": 0, "too_close_to_tell": 1}, "mean_difference": -0.45, "mean_absolute_difference_as_percent_of_the_mean_size": 12.9, "mean_absolute_difference_in_changes_between_members_as_percent_of_their_mean_size": null}, "HISS against HSE06": {"on_each_member's_sign": {"agree": 2, "disagree": 0}, "on_each_pair's_order": {"agree": 0, "disagree": 0, "too_close_to_tell": 1}, "mean_difference": -2.0, "mean_absolute_difference_as_percent_of_the_mean_size": 57.1, "mean_absolute_difference_in_changes_between_members_as_percent_of_their_mean_size": null}, "HSE06, relaxed against HSE06": {"on_each_member's_sign": {"agree": 2, "disagree": 0}, "on_each_pair's_order": {"agree": 0, "disagree": 0, "too_close_to_tell": 1}, "mean_difference": 0.0, "mean_absolute_difference_as_percent_of_the_mean_size": 0.0, "mean_absolute_difference_in_changes_between_members_as_percent_of_their_mean_size": null}}}]}